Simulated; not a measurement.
{"material": "amorphous Sc₀.₈Mg₀.₂O₁.₄ on 4H-SiC", "family": "amorphous insulators on GaN and silicon carbide", "design": {"channel": "4H-SiC", "host": "Sc", "guest": "Mg", "share": 0.2, "nitrogen": 0}, "what": "one periodic stack of amorphous Sc₀.₈Mg₀.₂O₁.₄ and 4H-SiC(0001), with two interfaces", "formula": "Mg9Sc36C120H24O75Si120", "method": "Quenched from the melt with the learned potential PET-MAD, and partly relaxed in r²SCAN with the channel's inner planes held. The barriers use this stack's line-up, HSE06 edges for the channel, and dielectric-dependent PBE0 edges for the vibrating glass. The channel is two mirrored halves, whose backs are capped with hydrogen and face each other across a gap.", "check_against_measurements": {"summary": "Barriers for holes were compared with 18 photoemission values from three groups, mostly of simple oxides on GaN. A change of insulator within one group's values was 0.63 eV off, against 1.03 eV for predicting no change, but among the metal oxides alone it was hardly better than predicting no change. Barriers for electrons failed the same check (1.6 eV off, no better than no change), and oxynitrides, the interface's own dipole and the other properties are unchecked.", "properties": {"barrier for holes": {"bar": "missed, with an error in a change of 0.63 eV, where 0.5 was allowed and predicting no change gives 1.03", "least_change_taken_as_resolved": "0.65 eV"}}, "failed": {"barrier for electrons": "an error in a change of 1.63 eV, against a bar of 0.50 and 1.60 for predicting no change"}}, "known_limit": "Against 12 measured cases on GaN and SiC, ten of this method's conduction edges were within about 0.8 eV, as often high as low. MgO's was about 3 eV too low, and that of an oxide of Al and Ti 1.5 eV too high. So a change in the barrier for electrons between insulators was no better than predicting none.", "caveats": ["By our own rule, a cell is partly crystallised if its cations' strongest Bragg peak is over half a perfect crystal's. Glassy ones have 0.15 to 0.4 of it, and some lie between.", "The hybrid's gaps of these glasses can miss those of real films by about 2 eV either way. Silica's is 9.9 eV against a measured 8.9 (Afanas'ev and Stesmans, 2000), and MgO's barriers on GaN are 2.3 eV for holes and 0.1 for electrons, against a measured 1.2 and 2.8 (Supardan and colleagues, 2019)."], "quench_ps": 13.8, "partly_crystallised": false, "strongest_bragg_peak_of_the_cations": 0.276, "barriers_ev": {"electrons": 0.216, "holes": 2.613}, "r2scan_gap_at_one_k_point_ev": 2.105, "largest_force_left_ev_angstrom": 0.133, "structure_from_learned_potential": {"lattice_angstrom": [[9.228, 5.328, 0.0], [-9.228, 5.328, 0.0], [0.0, 0.0, 46.103]], "sites_fractional": [["Si", 0.0017, 0.4997, 0.5952], ["Si", 0.1696, 0.8376, 0.595], ["Si", 0.9981, 0.9994, 0.5954], ["Si", 0.1716, 0.3391, 0.5948], ["Si", 0.3387, 0.6729, 0.5955], ["Si", 0.332, 0.1671, 0.5945], ["Si", 0.4994, 0.5022, 0.595], ["Si", 0.6686, 0.8341, 0.5944], ["Si", 0.5062, 0.0052, 0.5945], ["Si", 0.6654, 0.335, 0.5944], ["Si", 0.8367, 0.6693, 0.5945], ["Si", 0.8338, 0.1695, 0.5948], ["C", 0.169, 0.6691, 0.582], ["C", 0.3364, 0.0024, 0.5814], ["C", 0.1658, 0.1683, 0.5816], ["C", 0.3358, 0.5051, 0.5809], ["C", 0.5031, 0.8367, 0.5809], ["C", 0.4988, 0.335, 0.5811], ["C", 0.6681, 0.6669, 0.5813], ["C", 0.8337, 0.0021, 0.5813], ["C", 0.6694, 0.1712, 0.5804], ["C", 0.8346, 0.5009, 0.5815], ["C", 0.0024, 0.8357, 0.5806], ["C", 0.0024, 0.3345, 0.5812], ["Si", 0.1671, 0.6671, 0.5404], ["Si", 0.3337, 0.0003, 0.5401], ["Si", 0.1662, 0.1668, 0.5402], ["Si", 0.3337, 0.501, 0.54], ["Si", 0.5003, 0.8338, 0.5399], ["Si", 0.4996, 0.3336, 0.54], ["Si", 0.6668, 0.6665, 0.5401], ["Si", 0.8334, 0.0004, 0.5401], ["Si", 0.6672, 0.1674, 0.5398], ["Si", 0.8336, 0.5001, 0.5401], ["Si", 0.0004, 0.8338, 0.5399], ["Si", 0.0004, 0.3335, 0.5401], ["C", 0.1667, 0.5, 0.5263], ["C", 0.3333, 0.8333, 0.5263], ["C", 0.1667, 1.0, 0.5263], ["C", 0.3333, 0.3333, 0.5263], ["C", 0.5, 0.6667, 0.5263], ["C", 0.5, 0.1667, 0.5263], ["C", 0.6667, 0.5, 0.5263], ["C", 0.8333, 0.8333, 0.5263], ["C", 0.6667, 1.0, 0.5263], ["C", 0.8333, 0.3333, 0.5263], ["C", 0.0, 0.6667, 0.5263], ["C", 0.0, 0.1667, 0.5263], ["Si", 0.1667, 0.5, 0.4852], ["Si", 0.3333, 0.8333, 0.4852], ["Si", 0.1667, 1.0, 0.4852], ["Si", 0.3333, 0.3333, 0.4852], ["Si", 0.5, 0.6667, 0.4852], ["Si", 0.5, 0.1667, 0.4852], ["Si", 0.6667, 0.5, 0.4852], ["Si", 0.8333, 0.8333, 0.4852], ["Si", 0.6667, 1.0, 0.4852], ["Si", 0.8333, 0.3333, 0.4852], ["Si", 0.0, 0.6667, 0.4852], ["Si", 0.0, 0.1667, 0.4852], ["C", 0.1667, 0.6667, 0.4715], ["C", 0.3333, 0.0, 0.4715], ["C", 0.1667, 0.1667, 0.4715], ["C", 0.3333, 0.5, 0.4715], ["C", 0.5, 0.8333, 0.4715], ["C", 0.5, 0.3333, 0.4715], ["C", 0.6667, 0.6667, 0.4715], ["C", 0.8333, 0.0, 0.4715], ["C", 0.6667, 0.1667, 0.4715], ["C", 0.8333, 0.5, 0.4715], ["C", 0.0, 0.8333, 0.4715], ["C", 0.0, 0.3333, 0.4715], ["Si", 0.1667, 0.6667, 0.4306], ["Si", 0.3333, 0.0, 0.4306], ["Si", 0.1667, 0.1667, 0.4306], ["Si", 0.3333, 0.5, 0.4306], ["Si", 0.5, 0.8333, 0.4306], ["Si", 0.5, 0.3333, 0.4306], ["Si", 0.6667, 0.6667, 0.4306], ["Si", 0.8333, 0.0, 0.4306], ["Si", 0.6667, 0.1667, 0.4306], ["Si", 0.8333, 0.5, 0.4306], ["Si", 0.0, 0.8333, 0.4306], ["Si", 0.0, 0.3333, 0.4306], ["C", 1.0, 0.5, 0.417], ["C", 0.1667, 0.8333, 0.417], ["C", 0.0, 0.0, 0.417], ["C", 0.1667, 0.3333, 0.417], ["C", 0.3333, 0.6667, 0.417], ["C", 0.3333, 0.1667, 0.417], ["C", 0.5, 0.5, 0.417], ["C", 0.6667, 0.8333, 0.417], ["C", 0.5, 1.0, 0.417], ["C", 0.6667, 0.3333, 0.417], ["C", 0.8333, 0.6667, 0.417], ["C", 0.8333, 0.1667, 0.417], ["Si", 1.0, 0.5, 0.376], ["Si", 0.1667, 0.8333, 0.376], ["Si", 0.0, 0.0, 0.376], ["Si", 0.1667, 0.3333, 0.376], ["Si", 0.3333, 0.6667, 0.376], ["Si", 0.3333, 0.1667, 0.376], ["Si", 0.5, 0.5, 0.376], ["Si", 0.6667, 0.8333, 0.376], ["Si", 0.5, 1.0, 0.376], ["Si", 0.6667, 0.3333, 0.376], ["Si", 0.8333, 0.6667, 0.376], ["Si", 0.8333, 0.1667, 0.376], ["C", 0.1667, 0.6667, 0.3623], ["C", 0.3333, 0.0, 0.3623], ["C", 0.1667, 0.1667, 0.3623], ["C", 0.3333, 0.5, 0.3623], ["C", 0.5, 0.8333, 0.3623], ["C", 0.5, 0.3333, 0.3623], ["C", 0.6667, 0.6667, 0.3623], ["C", 0.8333, 0.0, 0.3623], ["C", 0.6667, 0.1667, 0.3623], ["C", 0.8333, 0.5, 0.3623], ["C", 0.0, 0.8333, 0.3623], ["C", 0.0, 0.3333, 0.3623], ["H", 0.1667, 0.6667, 0.3391], ["H", 0.3333, 0.0, 0.3391], ["H", 0.1667, 0.1667, 0.3391], ["H", 0.3333, 0.5, 0.3391], ["H", 0.5, 0.8333, 0.3391], ["H", 0.5, 0.3333, 0.3391], ["H", 0.6667, 0.6667, 0.3391], ["H", 0.8333, 0.0, 0.3391], ["H", 0.6667, 0.1667, 0.3391], ["H", 0.8333, 0.5, 0.3391], ["H", 0.0, 0.8333, 0.3391], ["H", 0.0, 0.3333, 0.3391], ["Si", 0.9972, 0.4975, 0.0], ["Si", 0.165, 0.8337, 0.0002], ["Si", 0.9975, 0.0038, 0.9993], ["Si", 0.161, 0.3317, 0.9981], ["Si", 0.3312, 0.6688, 0.9989], ["Si", 0.331, 0.1669, 0.9995], ["Si", 0.4975, 0.502, 0.9994], ["Si", 0.6682, 0.8354, 0.0002], ["Si", 0.4962, 0.9989, 0.9992], ["Si", 0.6633, 0.3355, 0.0], ["Si", 0.8307, 0.6665, 0.9996], ["Si", 0.8277, 0.1682, 0.0016], ["C", 0.1651, 0.6673, 0.0132], ["C", 0.3305, 0.9997, 0.0136], ["C", 0.1647, 0.1673, 0.013], ["C", 0.3294, 0.5002, 0.0121], ["C", 0.4994, 0.8337, 0.0131], ["C", 0.4964, 0.3349, 0.0134], ["C", 0.6653, 0.6669, 0.0136], ["C", 0.8322, 0.0014, 0.0139], ["C", 0.6606, 0.1671, 0.0137], ["C", 0.8315, 0.501, 0.0135], ["C", 0.9978, 0.8353, 0.0126], ["C", 0.9979, 0.3332, 0.0141], ["Si", 0.1667, 0.6669, 0.0544], ["Si", 0.3329, 0.9999, 0.0545], ["Si", 0.1662, 0.1669, 0.0542], ["Si", 0.3324, 0.4999, 0.0539], ["Si", 0.4999, 0.8334, 0.0543], ["Si", 0.4992, 0.3336, 0.0544], ["Si", 0.6664, 0.6664, 0.0545], ["Si", 0.8334, 0.0001, 0.0547], ["Si", 0.6652, 0.1667, 0.0546], ["Si", 0.8329, 0.5001, 0.0545], ["Si", 0.9997, 0.8339, 0.0543], ["Si", 0.0001, 0.3335, 0.0546], ["C", 0.1667, 0.5, 0.0681], ["C", 0.3333, 0.8333, 0.0681], ["C", 0.1667, 1.0, 0.0681], ["C", 0.3333, 0.3333, 0.0681], ["C", 0.5, 0.6667, 0.0681], ["C", 0.5, 0.1667, 0.0681], ["C", 0.6667, 0.5, 0.0681], ["C", 0.8333, 0.8333, 0.0681], ["C", 0.6667, 1.0, 0.0681], ["C", 0.8333, 0.3333, 0.0681], ["C", 0.0, 0.6667, 0.0681], ["C", 0.0, 0.1667, 0.0681], ["Si", 0.1667, 0.5, 0.1092], ["Si", 0.3333, 0.8333, 0.1092], ["Si", 0.1667, 1.0, 0.1092], ["Si", 0.3333, 0.3333, 0.1092], ["Si", 0.5, 0.6667, 0.1092], ["Si", 0.5, 0.1667, 0.1092], ["Si", 0.6667, 0.5, 0.1092], ["Si", 0.8333, 0.8333, 0.1092], ["Si", 0.6667, 1.0, 0.1092], ["Si", 0.8333, 0.3333, 0.1092], ["Si", 0.0, 0.6667, 0.1092], ["Si", 0.0, 0.1667, 0.1092], ["C", 0.1667, 0.6667, 0.1229], ["C", 0.3333, 0.0, 0.1229], ["C", 0.1667, 0.1667, 0.1229], ["C", 0.3333, 0.5, 0.1229], ["C", 0.5, 0.8333, 0.1229], ["C", 0.5, 0.3333, 0.1229], ["C", 0.6667, 0.6667, 0.1229], ["C", 0.8333, 0.0, 0.1229], ["C", 0.6667, 0.1667, 0.1229], ["C", 0.8333, 0.5, 0.1229], ["C", 0.0, 0.8333, 0.1229], ["C", 0.0, 0.3333, 0.1229], ["Si", 0.1667, 0.6667, 0.1639], ["Si", 0.3333, 0.0, 0.1639], ["Si", 0.1667, 0.1667, 0.1639], ["Si", 0.3333, 0.5, 0.1639], ["Si", 0.5, 0.8333, 0.1639], ["Si", 0.5, 0.3333, 0.1639], ["Si", 0.6667, 0.6667, 0.1639], ["Si", 0.8333, 0.0, 0.1639], ["Si", 0.6667, 0.1667, 0.1639], ["Si", 0.8333, 0.5, 0.1639], ["Si", 0.0, 0.8333, 0.1639], ["Si", 0.0, 0.3333, 0.1639], ["C", 1.0, 0.5, 0.1774], ["C", 0.1667, 0.8333, 0.1774], ["C", 0.0, 0.0, 0.1774], ["C", 0.1667, 0.3333, 0.1774], ["C", 0.3333, 0.6667, 0.1774], ["C", 0.3333, 0.1667, 0.1774], ["C", 0.5, 0.5, 0.1774], ["C", 0.6667, 0.8333, 0.1774], ["C", 0.5, 1.0, 0.1774], ["C", 0.6667, 0.3333, 0.1774], ["C", 0.8333, 0.6667, 0.1774], ["C", 0.8333, 0.1667, 0.1774], ["Si", 1.0, 0.5, 0.2185], ["Si", 0.1667, 0.8333, 0.2185], ["Si", 0.0, 0.0, 0.2185], ["Si", 0.1667, 0.3333, 0.2185], ["Si", 0.3333, 0.6667, 0.2185], ["Si", 0.3333, 0.1667, 0.2185], ["Si", 0.5, 0.5, 0.2185], ["Si", 0.6667, 0.8333, 0.2185], ["Si", 0.5, 1.0, 0.2185], ["Si", 0.6667, 0.3333, 0.2185], ["Si", 0.8333, 0.6667, 0.2185], ["Si", 0.8333, 0.1667, 0.2185], ["C", 0.1667, 0.6667, 0.2321], ["C", 0.3333, 0.0, 0.2321], ["C", 0.1667, 0.1667, 0.2321], ["C", 0.3333, 0.5, 0.2321], ["C", 0.5, 0.8333, 0.2321], ["C", 0.5, 0.3333, 0.2321], ["C", 0.6667, 0.6667, 0.2321], ["C", 0.8333, 0.0, 0.2321], ["C", 0.6667, 0.1667, 0.2321], ["C", 0.8333, 0.5, 0.2321], ["C", 0.0, 0.8333, 0.2321], ["C", 0.0, 0.3333, 0.2321], ["H", 0.1667, 0.6667, 0.2553], ["H", 0.3333, 0.0, 0.2553], ["H", 0.1667, 0.1667, 0.2553], ["H", 0.3333, 0.5, 0.2553], ["H", 0.5, 0.8333, 0.2553], ["H", 0.5, 0.3333, 0.2553], ["H", 0.6667, 0.6667, 0.2553], ["H", 0.8333, 0.0, 0.2553], ["H", 0.6667, 0.1667, 0.2553], ["H", 0.8333, 0.5, 0.2553], ["H", 0.0, 0.8333, 0.2553], ["H", 0.0, 0.3333, 0.2553], ["O", 0.8324, 0.1792, 0.6305], ["Sc", 0.6531, 0.0014, 0.7722], ["O", 0.3543, 0.1873, 0.8209], ["Sc", 0.0108, 0.2852, 0.6587], ["O", 0.9202, 0.5176, 0.8495], ["O", 0.9933, 0.4741, 0.7968], ["Sc", 0.3171, 0.2255, 0.7721], ["Sc", 0.9603, 0.1796, 0.9414], ["O", 0.6344, 0.6525, 0.7381], ["Sc", 0.013, 0.6693, 0.6515], ["Sc", 0.3352, 0.523, 0.6595], ["O", 0.8312, 0.6662, 0.9634], ["Sc", 0.6548, 0.4995, 0.9364], ["Sc", 0.136, 0.9567, 0.7196], ["O", 0.9972, 0.4985, 0.965], ["O", 0.9938, 0.9734, 0.7997], ["O", 0.2899, 0.6503, 0.8066], ["Sc", 0.6361, 0.6674, 0.8697], ["Sc", 0.7772, 0.5525, 0.8269], ["Sc", 0.1686, 0.9623, 0.812], ["O", 0.3252, 0.1635, 0.6303], ["O", 0.5868, 0.2949, 0.6877], ["O", 0.6161, 0.4545, 0.855], ["Mg", 0.8335, 0.8527, 0.9341], ["O", 0.6544, 0.8714, 0.8554], ["Sc", 0.9782, 0.6208, 0.7651], ["O", 0.8328, 0.5381, 0.9082], ["O", 0.1659, 0.6155, 0.748], ["O", 0.671, 0.8287, 0.6301], ["Sc", 0.1691, 0.9964, 0.9384], ["O", 0.0123, 0.8496, 0.6815], ["Sc", 0.2369, 0.677, 0.7078], ["O", 0.1407, 0.6989, 0.9083], ["Mg", 0.5223, 0.1403, 0.8228], ["O", 0.1433, 0.8276, 0.8474], ["O", 0.8484, 0.6771, 0.6301], ["O", 0.7249, 0.9091, 0.6852], ["O", 0.4949, 0.3306, 0.747], ["O", 0.0341, 0.1467, 0.683], ["O", 0.6742, 0.8195, 0.7975], ["O", 0.4913, 0.9534, 0.8042], ["O", 0.4278, 0.7083, 0.6886], ["O", 0.2914, 0.0258, 0.7742], ["O", 0.6528, 0.3419, 0.9647], ["O", 0.998, 0.8485, 0.9143], ["Sc", 0.4913, 0.7606, 0.8216], ["Sc", 0.5967, 0.7968, 0.7189], ["Mg", 0.421, 0.3801, 0.8385], ["O", 0.4892, 0.8347, 0.7502], ["Sc", 0.7018, 0.3483, 0.8845], ["O", 0.818, 0.1649, 0.9667], ["Sc", 0.0038, 0.1563, 0.7686], ["O", 0.8434, 0.027, 0.9109], ["Mg", 0.1595, 0.0154, 0.655], ["O", 0.3292, 0.1576, 0.9641], ["O", 0.003, 0.4995, 0.6309], ["O", 0.5482, 0.0214, 0.6846], ["O", 0.8012, 0.6114, 0.7859], ["O", 0.9671, 0.7865, 0.7423], ["O", 0.3587, 0.6861, 0.6314], ["O", 0.1984, 0.3176, 0.7858], ["Sc", 0.826, 0.9351, 0.8259], ["Sc", 0.321, 0.8499, 0.7681], ["O", 0.1545, 0.1393, 0.7409], ["O", 0.9677, 0.2728, 0.7419], ["Sc", 0.6683, 0.0093, 0.8918], ["O", 0.1832, 0.3569, 0.6306], ["O", 0.4833, 0.9935, 0.9639], ["O", 0.5065, 0.5184, 0.9636], ["O", 0.125, 0.7711, 0.7926], ["Mg", 0.1723, 0.4847, 0.7783], ["O", 0.4864, 0.4936, 0.6308], ["Sc", 0.9892, 0.6376, 0.9394], ["O", 0.2865, 0.1073, 0.6917], ["Sc", 0.7946, 0.778, 0.765], ["O", 0.6756, 0.1803, 0.9106], ["O", 0.8295, 0.4807, 0.7342], ["O", 0.1599, 0.8294, 0.9636], ["Sc", 0.4668, 0.1008, 0.7111], ["O", 0.1645, 0.4555, 0.6874], ["O", 0.6878, 0.1922, 0.8533], ["Mg", 0.9601, 0.4121, 0.7139], ["O", 0.3395, 0.6821, 0.963], ["O", 0.5433, 0.3346, 0.9104], ["O", 0.6495, 0.3284, 0.6302], ["O", 0.8293, 0.745, 0.8489], ["O", 0.9936, 0.0094, 0.9626], ["Sc", 0.8233, 0.8238, 0.6596], ["O", 0.796, 0.9658, 0.7457], ["Sc", 0.6813, 0.1973, 0.6592], ["Sc", 0.4786, 0.3248, 0.6538], ["O", 0.1679, 0.8429, 0.631], ["O", 0.0378, 0.6139, 0.6924], ["O", 0.4968, 0.8321, 0.9115], ["Sc", 0.6748, 0.3361, 0.7605], ["O", 0.991, 0.9878, 0.6307], ["Sc", 0.5163, 0.1673, 0.937], ["O", 0.8414, 0.1252, 0.8038], ["O", 0.848, 0.2593, 0.686], ["O", 0.6517, 0.6719, 0.9136], ["O", 0.4608, 0.5803, 0.8438], ["O", 0.7275, 0.6274, 0.6845], ["Sc", 0.3265, 0.8284, 0.9312], ["O", 0.6783, 0.8331, 0.9646], ["O", 0.5269, 0.0138, 0.6297], ["O", 0.6843, 0.321, 0.8041], ["O", 0.3325, 0.0085, 0.917], ["O", 0.2843, 0.8868, 0.7233], ["O", 0.1412, 0.3146, 0.9631], ["Mg", 0.2157, 0.2557, 0.7033], ["Sc", 0.0039, 0.7291, 0.8806], ["Sc", 0.5375, 0.8661, 0.6565], ["O", 0.6103, 0.1373, 0.748], ["Sc", 0.5128, 0.6955, 0.9408], ["O", 0.4045, 0.4122, 0.6867], ["Sc", 0.5851, 0.4769, 0.7105], ["Mg", 0.8636, 0.1008, 0.7085], ["Sc", 0.12, 0.6481, 0.8254], ["Sc", 0.8431, 0.301, 0.8221], ["Mg", 0.8959, 0.6669, 0.7071]]}, "structure_after_r2scan": {"lattice_angstrom": [[9.228, 5.328, 0.0], [-9.228, 5.328, 0.0], [0.0, 0.0, 46.103]], "sites_fractional": [["Si", 0.0019, 0.4979, 0.5949], ["Si", 0.1698, 0.8356, 0.5948], ["Si", 0.9982, 0.997, 0.5953], ["Si", 0.171, 0.3363, 0.5946], ["Si", 0.3384, 0.67, 0.5954], ["Si", 0.3323, 0.1651, 0.5946], ["Si", 0.4999, 0.5001, 0.5948], ["Si", 0.6693, 0.8321, 0.5942], ["Si", 0.5068, 0.0025, 0.5945], ["Si", 0.667, 0.3326, 0.5942], ["Si", 0.8371, 0.6671, 0.5941], ["Si", 0.8348, 0.1676, 0.5946], ["C", 0.1695, 0.6675, 0.5819], ["C", 0.3372, 0.0008, 0.5816], ["C", 0.1662, 0.1661, 0.5817], ["C", 0.3358, 0.5027, 0.581], ["C", 0.5031, 0.8342, 0.581], ["C", 0.4997, 0.333, 0.5812], ["C", 0.6684, 0.6652, 0.5812], ["C", 0.8341, 0.0002, 0.5812], ["C", 0.6698, 0.1687, 0.5805], ["C", 0.8348, 0.4991, 0.5812], ["C", 0.0027, 0.834, 0.5806], ["C", 0.0027, 0.333, 0.5811], ["Si", 0.1672, 0.6668, 0.5404], ["Si", 0.3339, 1.0, 0.5401], ["Si", 0.1662, 0.1663, 0.5402], ["Si", 0.3337, 0.5007, 0.54], ["Si", 0.5004, 0.8334, 0.54], ["Si", 0.4997, 0.3332, 0.54], ["Si", 0.6668, 0.6661, 0.54], ["Si", 0.8335, 0.0001, 0.5401], ["Si", 0.6672, 0.167, 0.5398], ["Si", 0.8336, 0.4997, 0.5401], ["Si", 0.0005, 0.8335, 0.5399], ["Si", 0.0004, 0.3332, 0.54], ["C", 0.1667, 0.5, 0.5263], ["C", 0.3333, 0.8333, 0.5263], ["C", 0.1667, 1.0, 0.5263], ["C", 0.3333, 0.3333, 0.5263], ["C", 0.5, 0.6667, 0.5263], ["C", 0.5, 0.1667, 0.5263], ["C", 0.6667, 0.5, 0.5263], ["C", 0.8333, 0.8333, 0.5263], ["C", 0.6667, 1.0, 0.5263], ["C", 0.8333, 0.3333, 0.5263], ["C", 0.0, 0.6667, 0.5263], ["C", 0.0, 0.1667, 0.5263], ["Si", 0.1667, 0.5, 0.4852], ["Si", 0.3333, 0.8333, 0.4852], ["Si", 0.1667, 1.0, 0.4852], ["Si", 0.3333, 0.3333, 0.4852], ["Si", 0.5, 0.6667, 0.4852], ["Si", 0.5, 0.1667, 0.4852], ["Si", 0.6667, 0.5, 0.4852], ["Si", 0.8333, 0.8333, 0.4852], ["Si", 0.6667, 1.0, 0.4852], ["Si", 0.8333, 0.3333, 0.4852], ["Si", 0.0, 0.6667, 0.4852], ["Si", 0.0, 0.1667, 0.4852], ["C", 0.1667, 0.6667, 0.4715], ["C", 0.3333, 0.0, 0.4715], ["C", 0.1667, 0.1667, 0.4715], ["C", 0.3333, 0.5, 0.4715], ["C", 0.5, 0.8333, 0.4715], ["C", 0.5, 0.3333, 0.4715], ["C", 0.6667, 0.6667, 0.4715], ["C", 0.8333, 0.0, 0.4715], ["C", 0.6667, 0.1667, 0.4715], ["C", 0.8333, 0.5, 0.4715], ["C", 0.0, 0.8333, 0.4715], ["C", 0.0, 0.3333, 0.4715], ["Si", 0.1667, 0.6667, 0.4306], ["Si", 0.3333, 0.0, 0.4306], ["Si", 0.1667, 0.1667, 0.4306], ["Si", 0.3333, 0.5, 0.4306], ["Si", 0.5, 0.8333, 0.4306], ["Si", 0.5, 0.3333, 0.4306], ["Si", 0.6667, 0.6667, 0.4306], ["Si", 0.8333, 0.0, 0.4306], ["Si", 0.6667, 0.1667, 0.4306], ["Si", 0.8333, 0.5, 0.4306], ["Si", 0.0, 0.8333, 0.4306], ["Si", 0.0, 0.3333, 0.4306], ["C", 1.0, 0.5, 0.417], ["C", 0.1667, 0.8333, 0.417], ["C", 0.0, 0.0, 0.417], ["C", 0.1667, 0.3333, 0.417], ["C", 0.3333, 0.6667, 0.417], ["C", 0.3333, 0.1667, 0.417], ["C", 0.5, 0.5, 0.417], ["C", 0.6667, 0.8333, 0.417], ["C", 0.5, 1.0, 0.417], ["C", 0.6667, 0.3333, 0.417], ["C", 0.8333, 0.6667, 0.417], ["C", 0.8333, 0.1667, 0.417], ["Si", 1.0, 0.5, 0.376], ["Si", 0.1667, 0.8333, 0.376], ["Si", 0.0, 0.0, 0.376], ["Si", 0.1667, 0.3333, 0.376], ["Si", 0.3333, 0.6667, 0.376], ["Si", 0.3333, 0.1667, 0.376], ["Si", 0.5, 0.5, 0.376], ["Si", 0.6667, 0.8333, 0.376], ["Si", 0.5, 1.0, 0.376], ["Si", 0.6667, 0.3333, 0.376], ["Si", 0.8333, 0.6667, 0.376], ["Si", 0.8333, 0.1667, 0.376], ["C", 0.1667, 0.6667, 0.3623], ["C", 0.3333, 0.0, 0.3623], ["C", 0.1667, 0.1667, 0.3623], ["C", 0.3333, 0.5, 0.3623], ["C", 0.5, 0.8333, 0.3623], ["C", 0.5, 0.3333, 0.3623], ["C", 0.6667, 0.6667, 0.3623], ["C", 0.8333, 0.0, 0.3623], ["C", 0.6667, 0.1667, 0.3623], ["C", 0.8333, 0.5, 0.3623], ["C", 0.0, 0.8333, 0.3623], ["C", 0.0, 0.3333, 0.3623], ["H", 0.1667, 0.6667, 0.3391], ["H", 0.3333, 0.0, 0.3391], ["H", 0.1667, 0.1667, 0.3391], ["H", 0.3333, 0.5, 0.3391], ["H", 0.5, 0.8333, 0.3391], ["H", 0.5, 0.3333, 0.3391], ["H", 0.6667, 0.6667, 0.3391], ["H", 0.8333, 0.0, 0.3391], ["H", 0.6667, 0.1667, 0.3391], ["H", 0.8333, 0.5, 0.3391], ["H", 0.0, 0.8333, 0.3391], ["H", 0.0, 0.3333, 0.3391], ["Si", 0.9973, 0.4959, 0.0002], ["Si", 0.1652, 0.8322, 0.0004], ["Si", 0.9976, 0.0019, 0.9995], ["Si", 0.1609, 0.33, 0.9981], ["Si", 0.3317, 0.6673, 0.999], ["Si", 0.3311, 0.1656, 0.9995], ["Si", 0.4975, 0.5006, 0.9993], ["Si", 0.6684, 0.8341, 0.0001], ["Si", 0.4963, 0.9974, 0.9994], ["Si", 0.6635, 0.334, 0.0002], ["Si", 0.8306, 0.6649, 0.9997], ["Si", 0.8277, 0.1665, 0.0015], ["C", 0.1654, 0.666, 0.0131], ["C", 0.3308, 0.9986, 0.0135], ["C", 0.1649, 0.1661, 0.0129], ["C", 0.3294, 0.4988, 0.0119], ["C", 0.4999, 0.8326, 0.013], ["C", 0.4965, 0.3337, 0.0132], ["C", 0.6654, 0.6659, 0.0135], ["C", 0.8323, 0.0002, 0.0138], ["C", 0.661, 0.166, 0.0136], ["C", 0.8316, 0.4996, 0.0135], ["C", 0.9978, 0.8337, 0.0125], ["C", 0.9978, 0.3316, 0.014], ["Si", 0.1669, 0.6666, 0.0544], ["Si", 0.3329, 0.9997, 0.0545], ["Si", 0.1662, 0.1666, 0.0541], ["Si", 0.3323, 0.4995, 0.0538], ["Si", 0.5, 0.8332, 0.0542], ["Si", 0.4991, 0.3334, 0.0543], ["Si", 0.6664, 0.6662, 0.0544], ["Si", 0.8334, 0.9998, 0.0547], ["Si", 0.6653, 0.1665, 0.0546], ["Si", 0.8328, 0.4997, 0.0545], ["Si", 0.9996, 0.8336, 0.0543], ["Si", 1.0, 0.3331, 0.0546], ["C", 0.1667, 0.5, 0.0681], ["C", 0.3333, 0.8333, 0.0681], ["C", 0.1667, 1.0, 0.0681], ["C", 0.3333, 0.3333, 0.0681], ["C", 0.5, 0.6667, 0.0681], ["C", 0.5, 0.1667, 0.0681], ["C", 0.6667, 0.5, 0.0681], ["C", 0.8333, 0.8333, 0.0681], ["C", 0.6667, 1.0, 0.0681], ["C", 0.8333, 0.3333, 0.0681], ["C", 0.0, 0.6667, 0.0681], ["C", 0.0, 0.1667, 0.0681], ["Si", 0.1667, 0.5, 0.1092], ["Si", 0.3333, 0.8333, 0.1092], ["Si", 0.1667, 1.0, 0.1092], ["Si", 0.3333, 0.3333, 0.1092], ["Si", 0.5, 0.6667, 0.1092], ["Si", 0.5, 0.1667, 0.1092], ["Si", 0.6667, 0.5, 0.1092], ["Si", 0.8333, 0.8333, 0.1092], ["Si", 0.6667, 1.0, 0.1092], ["Si", 0.8333, 0.3333, 0.1092], ["Si", 0.0, 0.6667, 0.1092], ["Si", 0.0, 0.1667, 0.1092], ["C", 0.1667, 0.6667, 0.1229], ["C", 0.3333, 0.0, 0.1229], ["C", 0.1667, 0.1667, 0.1229], ["C", 0.3333, 0.5, 0.1229], ["C", 0.5, 0.8333, 0.1229], ["C", 0.5, 0.3333, 0.1229], ["C", 0.6667, 0.6667, 0.1229], ["C", 0.8333, 0.0, 0.1229], ["C", 0.6667, 0.1667, 0.1229], ["C", 0.8333, 0.5, 0.1229], ["C", 0.0, 0.8333, 0.1229], ["C", 0.0, 0.3333, 0.1229], ["Si", 0.1667, 0.6667, 0.1639], ["Si", 0.3333, 0.0, 0.1639], ["Si", 0.1667, 0.1667, 0.1639], ["Si", 0.3333, 0.5, 0.1639], ["Si", 0.5, 0.8333, 0.1639], ["Si", 0.5, 0.3333, 0.1639], ["Si", 0.6667, 0.6667, 0.1639], ["Si", 0.8333, 0.0, 0.1639], ["Si", 0.6667, 0.1667, 0.1639], ["Si", 0.8333, 0.5, 0.1639], ["Si", 0.0, 0.8333, 0.1639], ["Si", 0.0, 0.3333, 0.1639], ["C", 1.0, 0.5, 0.1774], ["C", 0.1667, 0.8333, 0.1774], ["C", 0.0, 0.0, 0.1774], ["C", 0.1667, 0.3333, 0.1774], ["C", 0.3333, 0.6667, 0.1774], ["C", 0.3333, 0.1667, 0.1774], ["C", 0.5, 0.5, 0.1774], ["C", 0.6667, 0.8333, 0.1774], ["C", 0.5, 1.0, 0.1774], ["C", 0.6667, 0.3333, 0.1774], ["C", 0.8333, 0.6667, 0.1774], ["C", 0.8333, 0.1667, 0.1774], ["Si", 1.0, 0.5, 0.2185], ["Si", 0.1667, 0.8333, 0.2185], ["Si", 0.0, 0.0, 0.2185], ["Si", 0.1667, 0.3333, 0.2185], ["Si", 0.3333, 0.6667, 0.2185], ["Si", 0.3333, 0.1667, 0.2185], ["Si", 0.5, 0.5, 0.2185], ["Si", 0.6667, 0.8333, 0.2185], ["Si", 0.5, 1.0, 0.2185], ["Si", 0.6667, 0.3333, 0.2185], ["Si", 0.8333, 0.6667, 0.2185], ["Si", 0.8333, 0.1667, 0.2185], ["C", 0.1667, 0.6667, 0.2321], ["C", 0.3333, 0.0, 0.2321], ["C", 0.1667, 0.1667, 0.2321], ["C", 0.3333, 0.5, 0.2321], ["C", 0.5, 0.8333, 0.2321], ["C", 0.5, 0.3333, 0.2321], ["C", 0.6667, 0.6667, 0.2321], ["C", 0.8333, 0.0, 0.2321], ["C", 0.6667, 0.1667, 0.2321], ["C", 0.8333, 0.5, 0.2321], ["C", 0.0, 0.8333, 0.2321], ["C", 0.0, 0.3333, 0.2321], ["H", 0.1667, 0.6667, 0.2553], ["H", 0.3333, 0.0, 0.2553], ["H", 0.1667, 0.1667, 0.2553], ["H", 0.3333, 0.5, 0.2553], ["H", 0.5, 0.8333, 0.2553], ["H", 0.5, 0.3333, 0.2553], ["H", 0.6667, 0.6667, 0.2553], ["H", 0.8333, 0.0, 0.2553], ["H", 0.6667, 0.1667, 0.2553], ["H", 0.8333, 0.5, 0.2553], ["H", 0.0, 0.8333, 0.2553], ["H", 0.0, 0.3333, 0.2553], ["O", 0.8352, 0.1753, 0.6303], ["Sc", 0.656, 0.9864, 0.7722], ["O", 0.353, 0.1699, 0.8224], ["Sc", 0.0113, 0.2682, 0.659], ["O", 0.9184, 0.4933, 0.8492], ["O", 0.991, 0.4527, 0.7965], ["Sc", 0.3182, 0.2032, 0.7735], ["Sc", 0.9611, 0.1742, 0.9421], ["O", 0.6332, 0.6348, 0.738], ["Sc", 0.0143, 0.6655, 0.6513], ["Sc", 0.3333, 0.5127, 0.6592], ["O", 0.8319, 0.6632, 0.9633], ["Sc", 0.6563, 0.4962, 0.9369], ["Sc", 0.1335, 0.9337, 0.719], ["O", 0.9973, 0.4956, 0.9652], ["O", 0.9944, 0.9537, 0.7999], ["O", 0.2908, 0.6361, 0.8045], ["Sc", 0.6381, 0.6539, 0.8697], ["Sc", 0.7803, 0.5364, 0.827], ["Sc", 0.1678, 0.9406, 0.8132], ["O", 0.3267, 0.1623, 0.6306], ["O", 0.5843, 0.2811, 0.6875], ["O", 0.6192, 0.4387, 0.8546], ["Mg", 0.8349, 0.8493, 0.9339], ["O", 0.654, 0.8528, 0.8552], ["Sc", 0.9783, 0.6004, 0.7645], ["O", 0.8364, 0.5333, 0.908], ["O", 0.1586, 0.5884, 0.7469], ["O", 0.6718, 0.8248, 0.6299], ["Sc", 0.17, 0.9943, 0.9388], ["O", 0.0075, 0.8362, 0.6811], ["Sc", 0.2375, 0.6645, 0.7077], ["O", 0.1429, 0.6909, 0.909], ["Mg", 0.519, 0.1185, 0.8232], ["O", 0.144, 0.8044, 0.8474], ["O", 0.8488, 0.6727, 0.6298], ["O", 0.7265, 0.897, 0.6856], ["O", 0.4928, 0.3095, 0.7472], ["O", 0.04, 0.1335, 0.6839], ["O", 0.6745, 0.7969, 0.7978], ["O", 0.495, 0.9337, 0.8045], ["O", 0.4284, 0.6962, 0.6885], ["O", 0.3019, 0.0076, 0.7777], ["O", 0.6534, 0.3391, 0.9646], ["O", 0.9999, 0.8432, 0.9138], ["Sc", 0.4923, 0.7416, 0.8216], ["Sc", 0.5981, 0.7817, 0.7186], ["Mg", 0.4226, 0.3619, 0.8399], ["O", 0.4914, 0.8181, 0.7505], ["Sc", 0.705, 0.34, 0.8853], ["O", 0.8174, 0.1605, 0.9665], ["Sc", 0.006, 0.1341, 0.7691], ["O", 0.8496, 0.0254, 0.9098], ["Mg", 0.1586, 0.0104, 0.655], ["O", 0.3294, 0.1548, 0.9639], ["O", 0.0023, 0.4982, 0.6304], ["O", 0.5495, 0.0098, 0.6848], ["O", 0.7947, 0.5819, 0.785], ["O", 0.9648, 0.766, 0.7423], ["O", 0.3575, 0.6796, 0.6315], ["O", 0.1994, 0.2968, 0.7862], ["Sc", 0.8252, 0.9162, 0.8261], ["Sc", 0.3239, 0.829, 0.7701], ["O", 0.1572, 0.1138, 0.7422], ["O", 0.9771, 0.2566, 0.7421], ["Sc", 0.6706, 0.0049, 0.8914], ["O", 0.1811, 0.3504, 0.6304], ["O", 0.4835, 0.9915, 0.964], ["O", 0.5073, 0.5159, 0.9634], ["O", 0.1203, 0.7498, 0.7927], ["Mg", 0.1661, 0.459, 0.7772], ["O", 0.4879, 0.4904, 0.6307], ["Sc", 0.991, 0.6355, 0.9403], ["O", 0.2853, 0.0867, 0.6924], ["Sc", 0.7923, 0.7559, 0.7652], ["O", 0.6751, 0.1731, 0.9111], ["O", 0.8299, 0.462, 0.7335], ["O", 0.1603, 0.8276, 0.9635], ["Sc", 0.468, 0.0864, 0.7116], ["O", 0.1623, 0.4457, 0.6868], ["O", 0.6868, 0.1708, 0.8542], ["Mg", 0.9672, 0.3976, 0.7139], ["O", 0.3415, 0.6802, 0.9629], ["O", 0.5464, 0.3318, 0.9103], ["O", 0.6534, 0.3231, 0.63], ["O", 0.831, 0.7293, 0.8483], ["O", 0.9941, 0.006, 0.9625], ["Sc", 0.822, 0.8138, 0.6589], ["O", 0.798, 0.9478, 0.7461], ["Sc", 0.6823, 0.1883, 0.6592], ["Sc", 0.4864, 0.3236, 0.6528], ["O", 0.1673, 0.8394, 0.6308], ["O", 0.0419, 0.6087, 0.6921], ["O", 0.4986, 0.8303, 0.9115], ["Sc", 0.6764, 0.3218, 0.761], ["O", 0.9905, 0.985, 0.6308], ["Sc", 0.5162, 0.1637, 0.9376], ["O", 0.8424, 0.1055, 0.804], ["O", 0.849, 0.2436, 0.6864], ["O", 0.6529, 0.6671, 0.9133], ["O", 0.4592, 0.5615, 0.8443], ["O", 0.7223, 0.6086, 0.6841], ["Sc", 0.3295, 0.827, 0.9319], ["O", 0.6784, 0.8305, 0.9643], ["O", 0.5285, 0.008, 0.6299], ["O", 0.6815, 0.2958, 0.8042], ["O", 0.3323, 0.0056, 0.9169], ["O", 0.2852, 0.8708, 0.725], ["O", 0.1412, 0.3119, 0.9629], ["Mg", 0.2208, 0.2337, 0.7045], ["Sc", 0.0073, 0.7176, 0.882], ["Sc", 0.5349, 0.856, 0.6561], ["O", 0.6164, 0.1236, 0.7481], ["Sc", 0.514, 0.6924, 0.9408], ["O", 0.4014, 0.3972, 0.6866], ["Sc", 0.5815, 0.4584, 0.7105], ["Mg", 0.867, 0.0865, 0.7089], ["Sc", 0.1189, 0.6255, 0.8251], ["Sc", 0.8404, 0.2804, 0.8228], ["Mg", 0.8908, 0.6475, 0.7068]]}, "definitions": "The barrier for holes is the channel's valence edge less the insulator's, and that for electrons is the insulator's conduction edge less the channel's. By our own rule, the glass's valence edge passes over one filled level for every 20 anions, which in oxides usually puts it 0.2 to 0.7 eV under the highest, and with nitrogen can put it further. Its conduction edge passes over up to as many empty levels that are spread over fewer than ten atoms.", "run_times": ["r²SCAN and HSE06 on the channel's crystal (8 atoms): 8 s on 16 vCPUs (Intel Xeon).", "melt, quench and vibrations of the glass with PET-MAD, 6 runs (108 atoms): 2,223 to 2,341 s each on 4 vCPUs (AMD EPYC).", "r²SCAN relaxation of the glass in the DFT code, 6 runs (108 atoms): 92 to 402 s each on 16 vCPUs (AMD EPYC, Intel Xeon).", "levels of the glass in the DFT code, once with HSE06 and twice with dielectric-dependent PBE0, 6 runs (108 atoms): 255 to 355 s each on 16 vCPUs (AMD EPYC).", "melt and quench of the insulator on the channel with PET-MAD, 10 runs (288 atoms): 743 to 9,118 s each on 16 vCPUs (AMD EPYC, Intel Xeon).", "r²SCAN relaxation of the stack in the DFT code, 10 runs (384 atoms): 229 to 581 s each on 16 vCPUs (AMD EPYC, Intel Xeon)."]}